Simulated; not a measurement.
{"formula": "Y2FeIrSi2", "space_group": "P-4m2", "property": "magnetocrystalline anisotropy and orbital moments", "method": {"name": "r²SCAN with spin–orbit coupling, in the projected form, by second variation, summed by tetrahedra", "program": "dft", "known_error": "On 20 ferromagnetic metals in our tests, given their measured structures and orders, it had the measured easy direction for 16 and the anisotropy constant within a factor of two for 10, but another order can reverse its sign. r²SCAN has no unique form for spins that can tilt. On 60 random magnets with small cells, in the DFT code but with smearing, older PAW data and coarser k-meshes, the spin–orbit part in its multicollinear form, which we trust less, differed from the projected form's by a median of 21%, and had the other sign for 6. In the projected form, second variation came within 10% of self-consistent runs for 56 of the 58 of those that had both."}, "notes": ["In the calculated order, spins are opposed in half of the Fe–Fe pairs at 4.07 Å and in all at 5.75 Å. The real crystal's pattern can be another.", "With so heavy an element, second variation can be a third off a self-consistent result.", "The anisotropy is for 0 K, and includes the dipolar energy. We haven't tested the orbital moments against measurements.", "The remaining notes are on the crystal's structure and ground state.", "r²SCAN puts the magnetic metals Cr, Fe and Co too low in energy beside many of their compounds, so one that has been made can seem unstable, most of all where that element is among its competing phases.", "r²SCAN can give a metal moments that are too large, or that the real one lacks, and can choose the wrong order."], "structure": {"cell": {"a": 4.069, "c": 6.66}, "sites": [["Y", "2g", 0, 0.5, 0.3233], ["Fe", "1a", 0, 0, 0], ["Ir", "1b", 0.5, 0.5, 0], ["Si", "2g", 0, 0.5, 0.8096]], "relaxed_in": "r²SCAN", "starting_structure": "a calculated one, made by putting other elements into a structure from the Materials Project or the Crystallography Open Database and relaxing it with the learned potential PET-OMat"}, "values": {"anisotropy_constant_MJ_per_m3": 0.18, "anisotropy_energy_meV_per_magnetic_atom": 0.12, "easy_axis": "b", "hard_axis": "c", "direction_is_clear_of_the_k_point_error": true, "orbital_moments_μB": {"spins along b": {"Fe": 0.049}, "spins along a": {"Fe": 0.049}}}, "ground_state": {"method": "r²SCAN", "program": "dft", "energy_above_hull_meV_per_atom": 76, "magnetic_order": "ferrimagnetic", "kind_of_order_is_decided_in_this_method": false}, "notes_on_the_results": {"notes": ["Spin–orbit coupling is added to the collinear state by second variation. In r²SCAN the spin moments within atomic spheres are Y 0.03; Fe 0.98 and −1.16 μB.", "The easiest direction is b. Spins along a cost 0.124 meV per magnetic atom more, and along c, the hardest, 0.156. The barrier between the first two is K = 0.180 MJ/m³, to within about 0.029 from the k-points and how they are summed. The order has less symmetry than the crystal, and these directions are for one of its domains.", "In meV per magnetic atom, the energy along a less that along b is made of +0.126 from spin–orbit coupling in second variation with smearing, +0.002 from removing the smearing and −0.005 from the dipolar fields between the atoms (without a sample's shape). Half the change in each element's spin–orbit energy is Y +0.035, Fe +0.000, Ir +0.052, Si +0.004. That splits what two elements cause together equally between them, and would add up to the first part if second order were exact.", "Orbital moments are means over a site's atoms, projected on orthogonalised (Löwdin) atomic orbitals, in second variation, and positive where parallel to the atom's spin.", "The dipolar part is summed over the spin density of the run without spin–orbit coupling. It leaves out each atom's field on itself, taking an atom to be all the points that lie nearest to it.", "In its projected form, r²SCAN sees the spin density only along the direction that is being tested, so a tilt of the spins away from that direction has no exchange field.", "The finest k-mesh has 6,750 points. The directions' energies are summed on it by tetrahedra, which have no smearing but converge more slowly with the k-mesh. The density, the spin and orbital moments and the elements' shares have a Gaussian smearing of 0.1 eV. The PAW data and the cutoff, of 627 eV, are the defaults of the DFT code."]}, "run_times": {"this_property": ["r²SCAN single point (12 atoms, 250 k-points, spin-polarised): 82 s on 8 vCPUs (Intel Xeon).", "NumPy and SciPy, dipolar sum over the spin density: 6 s on 8 vCPUs (Intel Xeon).", "r²SCAN single point with force-theorem magnetic anisotropy, continued from the converged state, 2 runs (12 atoms, 250 k-points, spin-polarised): 6.1 min (2,000-point k-mesh for the non-self-consistent bands) and 17 min (6,750-point k-mesh for the non-self-consistent bands) on 8 vCPUs (Intel Xeon).", "Together these used 3.2 vCPU-hours."]}}